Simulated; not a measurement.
{"formula": "Cs2KNpO5", "space_group": "Immm", "property": "effective masses", "method": {"name": "r²SCAN without spin–orbit coupling or phonons, as the bare bands' conductivity masses, averaged over each edge's carriers at 300 K", "program": "The DFT code and BoltzTraP2 26.3.1"}, "notes": ["A carrier's mass is the harmonic mean over directions.", "The distance to the next band is the least at one k-point, among the states within 0.1 eV of the edge.", "A density-of-states mass gives the effective density of states at 300 K, and can lie under the conductivity mass where a band isn't parabolic.", "Values are capped at 50 mₑ. A heavier mass is only rough, and the interpolation's noise can make it far too light.", "In reality an actinide's 5f bands are much changed by spin–orbit coupling and by correlation, which are left out, so the figures for any edge that is made of them are only a rough guide.", "Coordinates of k are in the reciprocal axes of the conventional cell.", "The remaining notes are on the crystal's structure and ground state.", "Where empty 5f levels set the gap, that in r²SCAN can be far narrower than a hybrid functional's, and we haven't tested it against measurement.", "With spin–orbit coupling a gap in r²SCAN is usually too narrow, so it needn't be nearer the real one than the gap without."], "caution": "Some of these results are doubtful; see the notes after them.", "structure": {"cell": {"a": 4.344, "b": 6.328, "c": 13.8}, "sites": [["Cs", "4i", 0, 0, 0.2759], ["K", "2b", 0, 0.5, 0.5], ["Np", "2d", 0.5, 0, 0.5], ["O", "2c", 0.5, 0.5, 0], ["O", "8l", 0, 0.2831, 0.1003]], "relaxed_in": "r²SCAN", "starting_structure": "a calculated one from the Alexandria database"}, "values": {"electron_mass_mₑ": "over 50", "electron_masses_by_direction_mₑ": {"along a": "over 50", "along b": "over 50", "along c": "over 50"}, "electron_density_of_states_mass_mₑ": 41, "effective_density_of_conduction_states_at_300_K_per_cm3": 6.7e+21, "conduction_bottom_at": "zone-boundary point k = (0.5, 0, 0.5)", "distance_to_the_next_conduction_band_eV": 0.62, "hole_mass_mₑ": 3.1, "hole_masses_by_direction_mₑ": {"along c": 2.3, "along a": 3.4, "along b": 4.1}, "hole_density_of_states_mass_mₑ": 4.9, "effective_density_of_valence_states_at_300_K_per_cm3": 2.7e+20, "valence_top_at": "near k = (0, 0.25, 1)", "distance_to_the_next_valence_band_eV": 0.07}, "ground_state": {"method": "r²SCAN", "program": "dft", "energy_above_hull_meV_per_atom": 29, "magnetic_order": "none"}, "notes_on_the_results": {"notes": ["Electrons, whose edge lies at the zone-boundary point k = (0.5, 0, 0.5): 360 mₑ along a, 500 along b and 2900 along c, with a harmonic mean of 590. Their density-of-states mass, with all bands and valleys, is 41.3 mₑ. At the edge's own wavevector, the next band lies 0.66 eV higher. Among the states within 0.1 eV of the edge, that vertical distance falls to about 0.62 eV.", "The gap of these bands, 1.29 eV, is well under HSE06's with spin–orbit coupling, 2.54, so their edges may be other states than the real ones, or have other shapes."], "on_the_method": {"known_error": "We have no test on bands as narrow as its electrons' and holes', whose masses depend strongly on the functional, and whose real carriers often hop as small polarons."}}, "run_times": {"this_property": ["r²SCAN single point with band energies, 3 runs (9 atoms, 48 k-points): from 5 s (bands at 2 k-points) to 13 s (bands at 133 k-points) on 4 vCPUs (AMD EPYC), summing to 25 s.", "r²SCAN single point with band energies, 3 runs (9 atoms, 48 k-points): from 7 s (bands at 214 k-points) to 11 s (bands at 320 k-points) on 16 vCPUs (AMD EPYC), summing to 29 s.", "BoltzTraP2, band interpolation and Boltzmann transport (9 atoms, 4 bands, 372 irreducible k-points): 8 s on 4 vCPUs (AMD EPYC).", "Together these used 9.9 vCPU-minutes."]}}